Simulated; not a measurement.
{"subject": "Segregation of Ti to the coincidence interface of Ir(111) with N-terminated TiN(111)", "series": ["Guests at the coincidence interface of Ir(111) with N-terminated TiN(111), in which the guest changes", "Ti at the interfaces of Ir (fcc), in which the other material or the faces that meet changes"], "method": "Plane-wave PAW r²SCAN, at a cutoff of 570 eV, with no spin–orbit coupling, zero-point energy or entropy. The periodic cell has 184 sites and one guest for every 1.02 nm² of the interface, 10.9 Å from its images. Its size is fixed, and its second interface, whose atoms are held, is 12.8 Å away across the Ir. The learned potential PET-MAD proposed forms at the interface from 44 starts. r²SCAN relaxed 6 of those forms, mostly the likeliest to be lowest. The perfect crystal, in a cell of 108 sites, was searched likewise. The starts had the guest both on sites and in holes, and an atom that it replaces goes to the perfect crystal. A guest beside a vacancy wasn't tried, and a large one may lie lower there. Nor was it tried on the sites of the TiN or inside that, where it may lie lower. Relaxations ran to 0.015 eV/Å, looser than the program's default, on 4 k-points with a Gaussian smearing of 0.25 eV. Each energy is a single point on 25 k-points, at a smearing of 0.15 eV, with a search for lower electronic states, extrapolated to no smearing. In those the program solves a few k-points and interpolates to the rest, which isn't its default, and the search's trials take a coarser mesh. The other cells' meshes are about as dense. The other methods are such single points on r²SCAN's lowest structures, scaled to their own volume of Ir: PBEsol (480 eV, lengths × 0.9959) and RPBE (480 eV, lengths × 1.011). Neighbours are an element's atoms up to 1.25 times as far as its nearest. A segregation energy is a form's energy less that of the guest's lowest form in the perfect crystal, so a negative one means that the interface binds it. Whether the guest would dissolve or precipitate isn't tested.", "known_errors": "In our tests on 6 cases at interfaces, twice the area moved the lowest segregation energy by 0.04 eV on average (8% of the mean size, and at most 0.11 eV), and the change in the work of separation by 0.07 eV on average (8% of the mean size, and at most 0.18 eV). Harder searches on other potentials found a form over 0.05 eV lower, in the bulk or at the interface, in none of 20 random cases, and on the faces in 4 of 20. None of those tests had a compound wire or SiO2. ", "lab_check": "Too few measurements could be compared to pass or fail our segregation energies at interfaces. Against the only one, a loosely measured enthalpy at Al's interface with Al₂O₃, r²SCAN bound the guest too weakly, by 57% of the measured size.", "clean_interface": {"method": "r²SCAN", "surface_cells_of_wire_and_partner": [16, 13], "angle_between_their_shortest_lattice_vectors_deg": 13.9, "wire_strain_percent": 0, "partner_principal_strains_percent": [0.8, 0.8], "wire_thickness_A": 12.8, "partner_thickness_A": 8.9, "wire_atoms_in_a_full_layer": 16, "wire_atoms_added_at_the_interface": -3, "wires_outer_layers": [{"atoms": 13, "spacing_from_the_partners_first_layer_A": 1.87}], "pairs_across_the_interface": {"Ir-N": {"shortest_A": 1.98, "within_2.54_A": {"pairs_per_nm2": 12.7, "mean_A": 2.0}}, "Ir-Ti": {"shortest_A": 2.95, "within_3.61_A": {"pairs_per_nm2": 29.3, "mean_A": 3.27}}}, "work_of_separation_J_m2": 2.52, "parted_face": "The faces keep the interface's own arrangement or number of atoms, so they aren't both perfect.", "work_of_adhesion_against_a_perfect_face_J_m2": 1.86, "work_of_parting_one_layer_within_the_wire_J_m2": 4.74, "found_by": "learned potentials' searches over translations and the number of the wire's atoms, with the lowest forms relaxed in r²SCAN. The orientation and termination were chosen, and the interface was kept sharp."}, "in_the_perfect_crystal": [{"form": "in place of Ir", "r²SCAN": {"site_without_the_guest": {"neighbours": "12 Ir at a mean 2.72 Å", "Voronoi_volume_A3": 14.2}, "guest_to_neighbours_A": {"Ir": [2.7, 2.7, 2.7, 2.7, 2.7, 2.7, 2.7, 2.71, 2.71, 2.71, 2.71, 2.71]}, "guest_Voronoi_volume_A3": 14.0, "largest_move_of_the_host_A": 0.03, "guest_Bader_charge_e": 1.62}}], "at_the_interface": [{"form": "interstitial, 0.5 Å from the plane", "such_places_per_nm2": 0.98, "r²SCAN": {"nearest_site_of_the_clean_cell_A": 2.13, "guest_to_neighbours_A": {"N": [2.06, 2.09, 2.24], "Ir": [2.58, 2.63, 2.68, 2.86, 2.98, 3.01, 3.12, 3.14]}, "guest_Voronoi_volume_A3": 13.3, "largest_move_of_the_host_A": 0.26, "guest_Bader_charge_e": 1.73, "segregation_energy_eV": -1.37}}, {"form": "interstitial, 0.6 Å from the plane", "such_places_per_nm2": 0.98, "r²SCAN": {"nearest_site_of_the_clean_cell_A": 2.1, "guest_to_neighbours_A": {"N": [2.06, 2.12], "Ir": [2.58, 2.6, 2.64, 2.85, 2.88, 2.89, 2.91, 2.98]}, "guest_Voronoi_volume_A3": 13.2, "largest_move_of_the_host_A": 0.23, "guest_Bader_charge_e": 1.71, "segregation_energy_eV": -1.03}}, {"form": "interstitial, 0.6 Å from the plane", "such_places_per_nm2": 0.98, "r²SCAN": {"nearest_site_of_the_clean_cell_A": 2.23, "guest_to_neighbours_A": {"N": [2.17, 2.19, 2.21], "Ir": [2.55, 2.56, 2.56, 2.87, 2.9, 2.92, 2.98, 2.99, 3.02], "Ti": [2.66]}, "guest_Voronoi_volume_A3": 12.5, "largest_move_of_the_host_A": 0.19, "guest_Bader_charge_e": 1.71, "segregation_energy_eV": -0.92}}, {"form": "in place of Ir, 0.9 Å from the plane", "such_places_per_nm2": 0.98, "r²SCAN": {"site_without_the_guest": {"neighbours": "1 N at a mean 2.01 Å and 7 Ir at a mean 2.72 Å", "Voronoi_volume_A3": 15.1}, "guest_to_neighbours_A": {"N": [1.97, 2.39], "Ir": [2.67, 2.72, 2.73, 2.74, 2.78, 2.84, 2.95, 3.18]}, "guest_Voronoi_volume_A3": 14.3, "largest_move_of_the_host_A": 0.23, "guest_Bader_charge_e": 1.74, "segregation_energy_eV": -0.67}}, {"form": "in place of Ir, 0.9 Å from the plane", "such_places_per_nm2": 0.98, "r²SCAN": {"site_without_the_guest": {"neighbours": "1 N at a mean 1.98 Å and 7 Ir at a mean 2.71 Å", "Voronoi_volume_A3": 15.8}, "guest_to_neighbours_A": {"N": [1.94], "Ir": [2.56, 2.65, 2.69, 2.72, 2.83, 2.84, 2.84]}, "guest_Voronoi_volume_A3": 15.7, "largest_move_of_the_host_A": 0.1, "guest_Bader_charge_e": 1.72, "segregation_energy_eV": -0.66}}, {"form": "in place of Ir, 0.5 Å from the plane", "such_places_per_nm2": 0.98, "r²SCAN": {"site_without_the_guest": {"neighbours": "1 N at a mean 2.04 Å and 6 Ir at a mean 2.70 Å", "Voronoi_volume_A3": 15.8}, "guest_off_that_site_A": 0.69, "guest_to_neighbours_A": {"N": [2.0, 2.1, 2.35], "Ir": [2.58, 2.64, 2.88, 2.94, 3.03, 3.1, 3.12]}, "guest_Voronoi_volume_A3": 14.2, "largest_move_of_the_host_A": 0.2, "guest_Bader_charge_e": 1.74, "segregation_energy_eV": -0.59}}], "lowest_form": {"segregation_energy_eV": {"r²SCAN": -1.37, "RPBE": -1.2}}, "cohesion": {"method": "The cell is parted between its two materials by 13 Å of vacuum, with a dipole correction, and relaxed. The change in the work of separation is the guest's energy on the faces less that in its lowest form at the interface (Rice and Wang's measure), so a positive one strengthens it and a negative one embrittles it. This is ideal brittle parting, with no plasticity, and it matters only as far as the guest gathers there. r²SCAN relaxed 9 of the potential's forms on the faces. The two materials stay joined at the cell's second interface.", "lab_check": "This sort missed its lab check, of the sign of a guest's effect on adhesion. With the guest in the lowest form that counted on either face, r²SCAN (in some cases r²SCAN+rVV10) had the right sign in 12 of 13 cases where it lowers a measured adhesion, and in 6 of 11 where it raises one (3 of 11 before we found values on oxides' faces unsound, and stopped counting them). With the guest kept on the wire's face those were 9 of 13 and 9 of 11. Most of the measurements are loose, and a bare face can be far more reactive than a real one.", "with_the_guest_on_the_face_of_the_wire": {"form": "added, in the outermost plane of the face of Ir", "r²SCAN": {"guest_to_neighbours_A": {"Ir": [2.71, 2.71, 2.71, 2.71, 2.71, 2.71, 2.72, 2.72, 2.72]}, "largest_move_of_the_host_A": 0.08, "guest_Bader_charge_e": 1.58, "change_in_work_function_eV": -0.02, "segregation_energy_eV": -0.92}, "change_in_work_of_separation_eV_per_guest": {"r²SCAN": 0.45, "RPBE": 0.38}, "at_this_coverage": {"r²SCAN": {"J_m2": 0.07, "percent_of_the_clean_work": 2.8}}}, "with_the_guest_on_the_face_of_the_other_material": {"form": "added, 1.0 Å beyond the outermost plane of the face of TiN", "r²SCAN": {"guest_to_neighbours_A": {"N": [1.85, 1.85, 1.85]}, "largest_move_of_the_host_A": 0.29, "guest_Bader_charge_e": 1.88, "change_in_work_function_eV": -2.02, "segregation_energy_eV": -0.72}, "change_in_work_of_separation_eV_per_guest": {"r²SCAN": 0.65, "RPBE": 0.46}, "at_this_coverage": {"r²SCAN": {"J_m2": 0.1, "percent_of_the_clean_work": 4.0}}}}, "structure": {"about": "The lowest form at the interface, relaxed in r²SCAN, in Å, from the guest outwards. The interface is normal to z.", "cell": [[10.875, 0.0, 0.0], [-5.437, 9.418, 0.0], [0.025, 1.084, 21.751]], "atoms": "Ti 0.00 0.00 0.00; N -1.55 0.56 1.22; N 0.52 -1.53 1.32; N 1.22 1.32 1.33; Ir 1.37 2.12 -0.53; Ir 1.05 -2.36 -0.50; Ir -2.63 0.15 -0.51; Ir 2.79 -0.30 -0.50; Ti -1.15 -1.12 2.44; Ti 1.78 -0.32 2.35; Ir 1.23 0.64 -2.64; Ir -1.74 -2.41 -0.48; Ti -0.40 1.92 2.32; Ir -0.19 -1.64 -2.65; Ir -1.46 0.71 -2.68; N -2.35 -2.31 1.44; N 0.09 0.12 3.66; N 3.40 -0.85 1.34; N -0.73 3.56 1.32; Ir -0.12 2.98 -2.66; Ir 2.57 -1.69 -2.66; Ti -3.24 1.03 2.25; Ti 0.97 -3.22 2.34; Ir -2.91 -1.62 -2.62; Ti 2.52 2.54 2.33; Ir -0.22 4.35 -0.48; Ir 4.04 2.21 -0.50; N -2.84 -0.59 3.64; N -0.73 -2.79 3.68; N 2.18 -2.05 3.65; N -0.29 -4.49 1.47; N -2.00 2.30 3.64; Ir -0.20 -4.72 -0.50; N 2.63 -3.74 1.33; N -4.56 -0.13 1.38; Ir 2.60 3.01 -2.67; Ir -4.12 2.39 -0.50; N -3.69 2.74 1.41; Ir 3.98 0.66 -2.66; N 3.01 0.86 3.68; N 0.91 3.03 3.66; N 4.22 2.07 1.48; Ir 1.20 -3.98 -2.64; Ir -2.82 3.08 -2.65; Ir -4.15 0.74 -2.65; N 2.20 4.27 1.47; Ti -4.07 -1.84 2.31; Ti -1.95 -4.00 2.35; Ir -1.54 -4.01 -2.65; Ir 1.21 -0.89 -4.87; Ir -0.12 1.47 -4.88; Ti -1.56 0.62 4.83; Ti 0.53 -1.60 4.87; Ti 3.86 -2.51 2.34; Ir -1.51 -0.88 -4.87; Ir 2.50 4.55 -0.49; Ti 1.32 1.31 4.87; Ti -2.44 4.00 2.30; Ti 4.66 0.35 2.34; Ir 2.60 -4.61 -0.50; Ti 0.50 4.76 2.35; Ir -5.36 -0.08 -0.48; Ir 2.60 1.47 -4.87; Ir -2.85 1.48 -4.89; Ir -0.15 -3.24 -4.87; Ti -2.43 -2.30 4.85; Ti 3.41 -0.85 4.87; Ti -0.74 3.54 4.86; Ir 5.27 -1.67 -2.65; N -1.17 -1.09 6.02; Ir 3.95 -4.02 -2.65; Ir 1.23 3.82 -4.88; N -0.33 1.82 6.05; Ir 3.94 -0.89 -4.87; N 1.77 -0.37 6.07; N -4.93 1.58 3.67; Ir -1.49 3.82 -4.87; Ir 2.58 -3.24 -4.87; N 5.10 -1.31 3.65; N 5.53 -2.97 1.33; Ir -4.22 -0.88 -4.86; Ir -2.87 -3.23 -4.87; Ti -4.52 -0.10 4.82; Ti -0.31 -4.46 4.88; Ti -5.34 3.22 2.35; Ti -3.63 2.79 4.85; Ti 2.62 -3.75 4.86; Ti 4.25 2.07 4.89; Ti 2.16 4.23 4.89; Ir 6.35 -2.62 -0.47; Ir -5.55 3.07 -2.66; N -3.24 1.10 6.01; N 0.93 -3.26 6.08; N 4.27 -4.21 3.64; N -4.08 4.48 3.67; Ir -0.13 -0.10 -7.08; N 2.60 2.55 6.09; Ti 0.12 0.03 7.36; Ir -4.21 3.83 -4.88; N -4.11 -1.79 6.02; N -2.01 -3.99 6.06; Ir -5.56 1.47 -4.88; Ir 2.58 -0.11 -7.09; Ir 1.23 2.26 -7.10; Ir -1.48 2.27 -7.09; Ir 1.22 -2.45 -7.11; N 3.85 -2.53 6.08; Ir -1.51 -2.44 -7.08; Ir -2.87 -0.10 -7.09; N 4.69 0.38 6.05; N -2.42 4.00 6.07; N 0.48 4.73 6.06; Ti -2.84 -0.58 7.33; Ir 5.29 -3.24 -4.87; Ti 5.49 -2.97 4.86; Ti -0.81 -2.78 7.40; Ti -1.96 2.27 7.37; Ti 2.20 -2.06 7.37; Ti 0.91 2.95 7.44; Ti 3.08 0.88 7.44; Ir 6.62 -4.04 -2.66; N -1.55 0.55 8.25; Ir 3.94 -2.46 -7.10; N 0.48 -1.64 8.32; N 1.35 1.21 8.34; Ir -0.12 -4.80 -7.08; Ir -4.21 2.25 -7.10; Ir -4.22 -2.45 -7.10; N -5.33 3.28 6.06; N -7.04 3.74 3.71; N 7.19 -3.49 3.68; N -2.50 -2.27 8.26; Ir 2.59 -4.81 -7.11; Ti -4.87 1.66 7.38; Ir -2.85 -4.81 -7.08; Ir -5.59 -0.10 -7.10; Ti 5.12 -1.26 7.40; N -0.73 3.47 8.37; N 3.45 -0.81 8.38; Ir -6.92 3.83 -4.88; Ir 1.18 0.71 -9.28; N -4.46 -0.05 8.26; Ir -0.16 -1.63 -9.32; Ir -1.52 0.70 -9.32; N -3.58 2.80 8.32; Ti 4.25 -4.24 7.37; Ti -4.09 4.51 7.38; N 2.06 4.29 8.35; N 4.37 2.13 8.35; N 2.60 -3.74 8.54; Ir 2.54 -1.69 -9.32; Ir -0.13 3.07 -9.32; Ir -2.85 -1.66 -9.33; Ir 5.31 -4.80 -7.11; Ir 3.93 0.64 -9.28; Ir 2.63 3.06 -9.28; Ir -6.93 2.25 -7.08; Ir -2.86 3.02 -9.29; Ir 1.22 -4.02 -9.29; Ir -1.47 -4.01 -9.32; Ir -4.24 0.66 -9.32; Ir 1.19 0.36 10.23; Ir -1.51 0.27 10.24; N 5.47 -2.94 8.32; Ir -0.05 -2.05 10.23; Ir -0.18 2.68 10.21; Ti 7.10 -3.47 7.38; Ir 2.60 -2.17 10.28; Ir -2.76 -2.17 10.24; Ir 5.30 -1.70 -9.32; Ir 3.96 -4.03 -9.30; Ir 3.88 0.08 10.21; Ir -2.95 2.56 10.24; Ti -7.09 3.80 7.46; Ir 2.61 2.56 10.39; Ir -4.24 0.14 10.25; Ir -5.55 3.02 -9.32; N -5.81 4.97 8.37; Ir 1.42 4.88 10.24; Ir -1.49 4.92 10.28; Ir 5.38 -2.27 10.24; Ir -5.67 2.43 10.24; Ir -4.16 4.92 10.28; Ir 6.71 -4.02 -9.32; Ir -6.76 4.90 10.22"}, "run_times": ["relaxations with the learned potential PET-MAD, which propose the guest's sites, 3 runs (108 to 184 atoms): 156 to 218 s each on 16 vCPUs (AMD EPYC).", "r²SCAN relaxation, 4 runs (108 to 109 atoms): 135 to 568 s each on 8 vCPUs (AMD EPYC).", "r²SCAN single point, with a search for lower electronic states, in the DFT code, 8 runs (108 to 185 atoms): 302 to 2,849 s each on 16 vCPUs (AMD EPYC, Intel Xeon).", "r²SCAN single point, with a search for lower electronic states, in the DFT code, 2 runs (108 to 184 atoms): 42 to 96 s each on one H200.", "PBEsol stresses of the perfect crystal, for its lattice, in the DFT code (1 atoms): 5 s on 16 vCPUs (AMD EPYC).", "PBEsol single point, with a search for lower electronic states, in the DFT code (108 atoms): 157 s on 16 vCPUs (AMD EPYC).", "PBEsol single point, with a search for lower electronic states, in the DFT code, 3 runs (108 to 184 atoms): 21 to 62 s each on one H200.", "RPBE stresses of the perfect crystal, for its lattice, in the DFT code (1 atoms): 5 s on 16 vCPUs (AMD EPYC).", "RPBE single point, with a search for lower electronic states, in the DFT code (108 atoms): 113 s on 16 vCPUs (AMD EPYC).", "RPBE single point, with a search for lower electronic states, in the DFT code, 3 runs (108 to 184 atoms): 22 to 40 s each on one H200.", "r²SCAN relaxation, 19 runs (184 to 185 atoms): 357 to 1,712 s each on 16 vCPUs (AMD EPYC, Intel Xeon).", "PBEsol single point, with a search for lower electronic states, in the DFT code, 4 runs (185 atoms): 29 to 51 s each on one H100.", "RPBE single point, with a search for lower electronic states, in the DFT code, 4 runs (185 atoms): 31 to 55 s each on one H100.", "r²SCAN relaxation, 5 runs (183 to 184 atoms): 22 to 31 s each on one H100.", "r²SCAN single point, with a search for lower electronic states, in the DFT code, 3 runs (185 atoms): 96 to 109 s each on one H100."]}